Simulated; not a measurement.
{"formula": "FrZnCrF6", "space_group": "Imma", "property": "refractive index and optical absorption", "method": {"name": "r²SCAN+U by independent particles, moved to HSE06's gap, without excitons, local fields, phonons or spin–orbit coupling", "program": "dft", "known_error": "We have no test on magnets, and in our tests on 54 other crystals with direct gaps over 1.2 eV, it missed the refractive index measured below the gap by 3% on average."}, "notes": ["In a magnet one shift for all transitions is crude, and those within an ion's own shell, which colour many such crystals, are missing.", "The onsets share the error of HSE06's gap. In our tests on 44 magnetic insulators of 3d metals, HSE06 missed the measured gap, mostly an edge of absorption, by 0.7 eV on average, and was usually too wide.", "The remaining notes are on the crystal's structure and ground state.", "Nearly all the compounds of Fr from which the hull is built are copies of like elements' compounds, so a missing competing phase is likelier than usual.", "In our tests on five chlorides and bromides, the gap in r²SCAN with a U was up to 1.5 eV too narrow. We have tested no fluoride, whose gap may be several eV too narrow.", "r²SCAN+U can choose the wrong magnetic order, or give one to a crystal that really has none."], "caution": "Some of these results are doubtful; see the notes after them.", "structure": {"cell": {"a": 7.33, "b": 7.333, "c": 10.456}, "sites": [["Fr", "4e", 0, 0.25, 0.6213], ["Zn", "4c", 0.25, 0.25, 0.25], ["Cr", "4a", 0, 0, 0], ["F", "4e", 0, 0.25, 0.3207], ["F", "4e", 0, 0.25, 0.9407], ["F", "16j", 0.1857, 0.0488, 0.122]], "relaxed_in": "r²SCAN+U (U = 1 eV on Cr)", "starting_structure": "a guess, made by putting other elements into another crystal's structure, with its cell estimated from like compounds, by learned potentials and a fit to DFT's volumes"}, "values": {"refractive_index_at_long_wavelengths": 1.54, "electronic_permittivity": 2.38, "refractive_index_at_589_nm": 1.55, "refractive_index_at_589_nm_by_polarisation": {"along a": 1.56, "along b": 1.54, "along c": 1.56}, "birefringence_at_long_wavelengths": 0.018, "birefringence_at_589_nm": 0.019, "abbe_number": 72, "onset_of_direct_absorption_at_1_per_μm_eV": 6.29, "onset_above_band_gap_eV": 0.88, "onset_of_direct_absorption_at_10_per_μm_eV": 6.97, "direct_absorption_at_589_nm_per_μm": 0, "efficiency_of_an_ideal_solar_cell_0.5_μm_thick_by_direct_absorption_percent": 0.0}, "ground_state": {"method": "r²SCAN+U", "program": "dft", "energy_above_hull_meV_per_atom": 0, "magnetic_order": "antiferromagnetic"}, "notes_on_the_results": {"notes": ["Every transition is moved up by 1.80 eV, which makes the least direct gap 5.41 eV, as in HSE06. That is also its band gap.", "The transition across r²SCAN+U's least direct gap, at Γ, is forbidden or nearly so: its Kane energy 2|p|²/m is under 0.01 eV. No transition at that point up to 3.0 eV higher has a mean Kane energy of 1 eV.", "Direct absorption that is under 1 per μm, but can still matter in a thick piece, begins at the least direct gap of 5.41 eV.", "Some polarisation reaches 1 per μm at 5.79 eV, but from 6.02 to 6.27 eV none does, and only at 6.33 eV do they all. By axis, it is first reached at 6.27 eV along a, 5.79 eV along b and 6.30 eV along c. In between, the strongest absorption falls back to 0.58 per μm, at 6.07 eV.", "Up to 12 eV, the mean ε₂, smoothed by 0.1 eV, has peaks of 0.40 at 7.0 eV, 0.60 at 7.6 eV and 2.0 at 10.4 eV.", "A weaker band lies below the main absorption, and the onset at 1 per μm may be either's."]}, "run_times": {"this_property": ["HSE06 single point with band energies (18 atoms, 16 k-points, bands at 4 k-points, spin-polarised): 36 s on 32 vCPUs (Intel Xeon).", "r²SCAN+U single point with independent-particle optics, 2 runs (18 atoms, 5×5×5 k-mesh, spin-polarised): 69 s (1 k-point for the optics, 43 empty bands) and 20 min (69 empty bands, k·p interpolation between the k-points) on 16 vCPUs (Intel Xeon).", "Together these used 5.9 vCPU-hours."]}}